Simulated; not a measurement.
{"formula": "LaY9Si8", "space_group": "P2_1", "property": "orbital make-up of the electronic states", "method": {"name": "r²SCAN, with Löwdin's projections of the states", "program": "our DFT code", "known_error": "In our tests on 61 crystals, our DFT code and VASP agreed within 0.05 eV on a centre and 1 point on a share nine times in ten, but another choice of orbitals often changes a share by 10 to 60% of itself, and typically moves a centre by 0.1 eV, or by 0.3 for an early metal's d and 0.7 for a metal's p."}, "notes": ["Our DFT code projects the states on free atoms' orbitals, made orthogonal by Löwdin's method, and our own script averages over energy, so counts and shares are approximate.", "A shell's centre is the mean energy of the middle 80% of its filled states, over all its element's atoms, and its marks are the means around their 10% and 90% points. Its count includes its share of the bonds, so a formally empty shell has one too.", "Energies are from the Fermi level, and states are counted down to −12 eV, or −17 for La 5d, Y 4d and Si 3p. A shell may have gaps between its marks, so its centre is a mean and needn't be a level. Weight in a distant band can pull a mark far out, and the centre too.", "Densities of states are of both spins, and are converged to about 5%, except beside narrow peaks and in dips. Those at the Fermi level are averaged over about 0.1 eV, so beside a steep edge they take in its tail.", "The rest of the states lies in shells that aren't named, such as most elements' outer s, or in no orbital, as between the atoms. Most metals' empty p shells aren't projected on, so their neighbours' counts and shares take in part of that weight.", "The d shells of La and Y are wide enough to take in part of the neighbours' states, so their weight in the filled states and at the Fermi level can be too high.", "The f shell of La is empty in the free atom, so its count is mixed in from other states, and its weight in the filled states and at the Fermi level depends much on the projection."], "caution": "The crystal's structure or ground state is in some doubt; see the notes after the results.", "values": {"filled_shells": {"La 5d": {"electrons_per_atom": 2.3, "centre_eV": -2.07, "lower_mark_eV": -6.3, "upper_mark_eV": -0.2}, "La 4f": {"electrons_per_atom": 0.1, "centre_eV": -1.62, "lower_mark_eV": -4.5, "upper_mark_eV": -0.2}, "Y 4d": {"electrons_per_atom": 2.1, "centre_eV": -2.11, "lower_mark_eV": -6.4, "upper_mark_eV": -0.2}, "Si 3p": {"electrons_per_atom": 3.1, "centre_eV": -2.43, "lower_mark_eV": -4.7, "upper_mark_eV": -1.2}}, "states_at_the_fermi_level_per_eV_per_atom": 0.69, "mean_states_per_eV_per_atom_in_ranges_from_the_fermi_level": {"−1.5 to 0 eV": 0.53, "−0.3 to 0 eV": 0.74, "0 to 0.3 eV": 0.74, "0 to 1.5 eV": 0.6}, "shares_at_the_fermi_level_percent": {"Y 4d": 71, "Si 3p": 13, "La 5d": 8, "La 4f": 1, "the rest": 8}, "states_at_the_fermi_level_per_eV_per_atom_of_its_element": {"La 5d": 0.94, "La 4f": 0.088, "Y 4d": 0.97, "Si 3p": 0.2}}, "structure": {"cell": {"a": 7.743, "b": 7.511, "c": 14.729, "beta": 90.43}, "sites": [["La", "2a", 0.0713, 0.0076, 0.1565], ["Y", "2a", 0.0666, 0.0136, 0.8498], ["Y", "2a", 0.0698, 0.2944, 0.3726], ["Y", "2a", 0.0748, 0.2908, 0.6255], ["Y", "2a", 0.2393, 0.3367, 0.9997], ["Y", "2a", 0.2607, 0.6222, 0.4996], ["Y", "2a", 0.4295, 0.6658, 0.1276], ["Y", "2a", 0.4285, 0.6683, 0.8703], ["Y", "2a", 0.4352, 0.9472, 0.6495], ["Y", "2a", 0.4341, 0.9445, 0.3525], ["Si", "2a", 0.1272, 0.7206, 0.9982], ["Si", "2a", 0.1455, 0.9946, 0.5], ["Si", "2a", 0.2216, 0.6251, 0.2913], ["Si", "2a", 0.2308, 0.6176, 0.7047], ["Si", "2a", 0.2771, 0.3469, 0.21], ["Si", "2a", 0.2835, 0.3369, 0.7877], ["Si", "2a", 0.3595, 0.9626, 0.9991], ["Si", "2a", 0.3765, 0.2391, 0.4992]], "relaxed_in": "r²SCAN", "starting_structure": "a calculated one from the Materials Project"}, "ground_state": {"method": "r²SCAN", "program": "our DFT code", "energy_above_hull_meV_per_atom": 11, "magnetic_order": "ferromagnetic", "kind_of_order_is_decided_in_this_method": false}, "notes_on_the_results": {"notes": ["Within 1.5 eV of the Fermi level the density of states, per eV and atom and averaged over about 0.1 eV, is highest (1.16) at −1.40 eV. It stays above half of that from −2.78 to −1.12 eV, which reaches beyond those 1.5 eV. Within 1.5 eV of the Fermi level it is lowest (0.017) at −0.80 eV.", "The remaining notes are on the crystal's structure and ground state.", "The magnetic order is undecided, since the lowest states are too close to rank with confidence. DFT often gives a metal weak moments that the real one lacks, so this one's may not be real."]}, "run_times": {"this_property": ["Our DFT code, r²SCAN single point with density of states (36 atoms, 75 k-points, 405-point k-mesh for the density of states, spin-polarised): 11 min on 16 vCPUs (AMD EPYC)."]}}